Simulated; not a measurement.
{"formula": "Ag2Zn0.5Fe0.5SiS4", "space_group": "Pc", "property": "random alloy", "of": {"alloy": "Ag2Zn1-xFexSiS4", "x": 0.5}, "method": {"name": "r²SCAN on a special quasirandom cell of 128 atoms, at 0 K and without the entropy of mixing; the gap is HSE06's without spin–orbit coupling, from that cell's highest filled level to its lowest empty one", "program": "The DFT code, and icet 4.0 for the arrangement", "known_error": "In our tests on 44 magnetic insulators of 3d metals, HSE06 missed the measured gap, mostly an edge of absorption, by 0.7 eV on average, and was usually too wide."}, "notes": ["The gap is that of one small arrangement, whose outermost levels may lie on a few atoms, so it can differ in a larger cell.", "In our tests two codes' mixing energies differed by up to 1.3 meV per atom, which here would be 0.04 eV in the interaction parameter.", "Without a U, r²SCAN's gap in a compound with moments on an open d shell can be several times too narrow, or missing.", "r²SCAN can choose the wrong magnetic order for an end member, or give one to a crystal that really has none.", "The distances are means over each shared site's 4 nearest atoms."], "values": {"band_gap_eV": 2.9, "mixing_energy_meV_per_atom": 0.1, "interaction_parameter_eV_per_shared_site": 0.004, "formation_energy_eV_per_atom": -0.558, "net_spin_moment_μB_per_atom": 0.0, "mean_sizes_of_spin_moments_in_atomic_spheres_μB": {"Fe": 3.26}, "density_g_per_cm3": 4.31, "volume_Å3_per_atom": 20.83, "volume_above_vegards_law_percent": 0.0, "mean_nearest_neighbour_distances_Å": {"Zn–S": 2.34, "Fe–S": 2.33}}, "structure": {"cell": {"a": 6.434, "b": 6.578, "c": 10.126, "beta": 128.94}, "sites": [["Ag", "2a", 0, 0.1512, 0], ["Ag", "2a", 0.2349, 0.3208, 0.7459], [{"Zn": 0.5, "Fe": 0.5}, "2a", 0.7442, 0.316, 0.2409], ["Si", "2a", 0.4997, 0.1847, 0.4943], ["S", "2a", 0.1531, 0.1987, 0.479], ["S", "2a", 0.4109, 0.3163, 0.2713], ["S", "2a", 0.6126, 0.1254, 0.0068], ["S", "2a", 0.8192, 0.3405, 0.7195]], "relaxed_in": "r²SCAN", "starting_structure": "one between the relaxed Ag2ZnSiS4 and Ag2FeSiS4, both begun in the structure of Ag2ZnSiS4, which is a calculated one from the Materials Project"}, "ground_state": {"method": "r²SCAN", "program": "dft", "energy_above_hull_meV_per_atom": 3}, "notes_on_the_results": {"notes": ["The cell's spins were started in the antiferromagnetic order that was found for Ag2FeSiS4. No other start was tried, so a lower state may exist, and a real alloy's spins may be disordered. The mixing energy is taken from each end member's own lowest state, which for Ag2ZnSiS4 has no moments.", "The structure is the supercell's average, in Ag2ZnSiS4's symmetry, and the atoms lie up to 0.04 Å from its sites. A learned potential took the relaxation's first steps, and DFT finished it.", "The formation energy is relative to fcc Ag, hcp Zn, ferromagnetic bcc Fe, diamond Si and orthorhombic S₈."]}, "run_times": {"this_property": ["r²SCAN single point (16 atoms, 36 k-points, spin-polarised): 26 s on 4 vCPUs (AMD EPYC).", "r²SCAN single point (16 atoms, 120 k-points): 10 s on 16 vCPUs (AMD EPYC).", "r²SCAN relaxation (16 atoms, 36 k-points, 4 steps): 7 s on 16 vCPUs (AMD EPYC).", "r²SCAN single point with band energies (16 atoms, 36 k-points, bands at 74 k-points): 14 s on 16 vCPUs (AMD EPYC).", "r²SCAN single point with band energies (16 atoms, 36 k-points, bands at 10 k-points): 20 s on 4 vCPUs (AMD EPYC).", "The learned potential PET-OMat, first guess at the structure, which DFT may not use (16 atoms): 9 s on 4 vCPUs (AMD EPYC).", "r²SCAN single point, 4 runs (16 atoms): from 16 s (36 k-points, light settings) to 31 s (36 k-points, spin-polarised) on 4 vCPUs (AMD EPYC), summing to 88 s.", "r²SCAN single point, 16 runs (spin-polarised): from 11 s (16 atoms, 36 k-points, light settings) to 6.5 min (128 atoms, 18 k-points) on 16 vCPUs, summing to 12 min.", "r²SCAN relaxation, 2 runs (spin-polarised): 25 s (16 atoms, 60 k-points, 5 steps) and 7.1 min (128 atoms, 12 k-points, 4 steps) on 16 vCPUs (AMD EPYC).", "r²SCAN single point with band energies, 4 runs (spin-polarised): from 86 s (32 atoms, 54 k-points, bands at 44 k-points) to 30 min (128 atoms, 18 k-points, bands at 59 k-points) on 16 vCPUs (AMD EPYC), summing to 59 min.", "The learned potential PET-OMat, relaxations of the shaken end members, with the choice of their supercell (128 atoms): 84 s on 4 vCPUs (AMD EPYC).", "icet and the learned potential PET-OMat, search for a special quasirandom structure, and its relaxation to start DFT from (128 atoms): 84 s on 4 vCPUs (AMD EPYC).", "HSE06 single point with band energies (128 atoms, 4 k-points, bands at 2 k-points, spin-polarised): 17 min on 32 vCPUs (AMD EPYC).", "Together these used 30 vCPU-hours.", "Its runs, timed or not, include those on its pure end members."]}}